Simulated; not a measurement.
{"material": "amorphous SiO₂/largely crystalline HfO₂ with an oxide layer of 75% Ba and 25% Sc", "family": "dipole layers between amorphous silica and largely crystalline hafnia", "design": {"dopant": "Ba", "codopant": "Sc", "share": 25}, "added_cations_1e14_per_cm2": {"Ba": 5.44, "Sc": 1.81}, "method": "Learned potentials made this structure. NEP89 quenched the two films, and PET-MAD relaxed them, and then, with every mass set to 25 u, melted the middle of the stack at 5000 K, held it at 3200 K for 4.5 ps, cooled it to 1400 K in 9 ps and then to 100 K, and relaxed it. r²SCAN at 500 eV (PAW, Γ point, dipole correction) then relaxed it for up to 12 steps, towards 0.12 eV/Å. Atoms tagged 0 stayed where the potentials put them, and those tagged 2 moved as one body. The undoped stacks' and crystalline oxides' values were calculated beforehand in the DFT code, with the same PAW files. A threshold shift is the vacuum step of a blank, which is the same stack with a layer of HfO₂, less this stack's.", "check_against_measurements": "This method missed its check: for six elements, differences between mean shifts were 0.32 V off, where 0.25 was allowed and predicting no change gives 0.44. That supports a large change's direction, and not its size. The other quantities are unchecked. No measured shift was compared for Ba. Measured with Sc alone, in other stacks: −0.05 V for a whole film of its oxide, with fixed charge taken out (Adachi et al., ECS Transactions 11(4), 157, 2007).", "limits": "There is no silicon channel, gate metal or fixed charge, and the layer was put at the interface by hand. The potentials have no explicit long-range electrostatics. PET-MAD's energies favour large dipoles more than r²SCAN's do, so it probably exaggerates differences between layers. The slab's free faces can set its gap. The melt's height is fixed by an assumed volume for each oxide, which the added thickness mostly repeats.", "note": "This is one small glass. Its step scatters from glass to glass by 0.6 to 1.2 V, depending on the layer, so only the mean of many is a prediction. A state's shares are as the DFT code divides it among the atoms, and another division would give other shares.", "zero_of_the_shifts": "The blank only adds HfO₂ to HfO₂, which should shift nothing, yet its vacuum step lies 0.26 ± 0.05 V from that of the stack with no layer, for an unknown cause. So the zero of these shifts is unsure by about that much, and those from the blank were mostly more negative than the measured ones.", "threshold_shift_of_all_cells_V": {"mean": -1.13, "standard_error": 0.088, "cells": 126, "mean_from_the_stack_with_no_layer": -0.873}, "r2SCAN": {"vacuum_step_hafnia_less_silica_eV": -1.183, "slab_gap_eV": 3.63, "highest_filled_state_shares": {"O": 0.9, "Si": 0.0, "Hf": 0.01, "Ba": 0.05, "Sc": 0.04}, "lowest_empty_state_shares": {"O": 0.4, "Si": 0.0, "Hf": 0.6, "Ba": 0.0, "Sc": 0.0}, "threshold_shift_V": 0.038, "largest_force_left_eV_per_angstrom": 0.115, "dopants": {"Ba": {"effective_coordination_number": 5.43, "oxygen_bond_angstrom": 2.721, "share_of_its_oxygens_on_Si": 0.57, "share_of_its_oxygens_on_Hf": 0.35}, "Sc": {"effective_coordination_number": 4.64, "oxygen_bond_angstrom": 2.043, "share_of_its_oxygens_on_Si": 0.44, "share_of_its_oxygens_on_Hf": 0.33}}, "Si_O_Si_bridges": 44, "oxygens_on_one_Si": 8, "O_O_bonds": 0}, "structure_from_the_learned_potentials": {"cell_angstrom": [10.5, 10.5, 29.0], "elements": "O O O O O O O O O Si O O Si Si O Si Si Si O O O O O O O Si O O O O O Si O O O O O O O O O O Si Si Si O Si O O O Si O O O Si Si O O Si Si Si O Si O Si Si O O Si O Si Si O Hf O O Hf Hf Hf O O Hf Hf O O O O Hf O O O O Hf Hf Hf Hf Hf O O O O Hf Hf O O O Hf O Hf O O O Hf Hf O O Hf O O Hf O Hf O O O Hf Hf O O O O O O Hf O O O O O O O O O O Ba O O Ba O Ba Ba O O O Ba Sc Sc O O O Ba", "tags": "01101110110101000101001000100111001000011100110111111101000100000100111121112212122111121122111111222112222212221121222222121221111122122212111111111111111111111", "positions_angstrom": [[2.528, 2.356, 7.546], [2.881, 8.078, 10.616], [9.588, 0.376, 10.77], [9.384, 2.866, 5.273], [2.936, 5.205, 12.831], [0.532, 4.55, 11.568], [7.924, 7.531, 14.636], [5.701, 1.542, 7.931], [3.996, 2.354, 9.924], [1.626, 7.924, 9.648], [9.777, 0.232, 5.543], [0.709, 6.774, 10.267], [1.121, 2.605, 8.32], [9.382, 0.681, 12.419], [4.651, 5.591, 5.003], [5.046, 5.304, 8.158], [5.757, 1.38, 6.318], [9.836, 9.744, 9.614], [10.267, 6.33, 7.359], [8.288, 1.914, 12.466], [6.161, 8.542, 7.661], [0.676, 4.146, 8.163], [3.037, 0.276, 10.987], [8.3, 8.687, 5.991], [2.06, 7.514, 8.144], [2.782, 2.344, 5.927], [2.42, 2.721, 12.083], [6.246, 7.569, 5.218], [6.214, 5.723, 7.126], [9.015, 8.503, 10.214], [0.904, 9.363, 9.626], [10.195, 5.679, 10.839], [2.756, 3.814, 5.239], [6.211, 10.37, 5.844], [6.562, 2.174, 10.459], [10.495, 1.789, 7.478], [9.468, 9.701, 7.997], [2.093, 6.323, 5.834], [4.251, 1.66, 5.705], [5.078, 9.134, 9.993], [1.368, 2.066, 9.811], [6.927, 7.137, 9.897], [6.706, 8.83, 6.164], [8.045, 3.649, 5.86], [3.806, 9.34, 11.048], [6.681, 4.019, 12.58], [3.29, 5.213, 5.822], [7.138, 8.112, 12.179], [0.072, 1.05, 13.383], [4.706, 6.657, 9.002], [2.699, 1.851, 10.739], [5.603, 4.074, 9.009], [5.743, 1.609, 12.942], [9.004, 6.394, 11.724], [1.117, 7.121, 6.873], [6.799, 2.492, 12.075], [1.428, 1.684, 5.278], [7.371, 4.934, 5.031], [9.78, 4.975, 8.125], [1.738, 4.152, 12.651], [6.162, 5.963, 5.52], [6.855, 2.518, 5.883], [9.676, 9.382, 6.426], [8.59, 4.231, 7.299], [10.389, 1.69, 5.847], [5.73, 7.939, 9.097], [3.717, 4.89, 7.352], [0.492, 8.458, 6.181], [8.054, 7.533, 10.998], [9.269, 5.139, 9.623], [5.478, 2.469, 9.297], [7.577, 8.734, 13.645], [3.566, 9.116, 23.997], [3.334, 4.3, 18.499], [0.069, 5.637, 20.264], [7.138, 5.445, 20.287], [1.817, 2.715, 23.566], [1.818, 7.964, 23.564], [0.014, 4.517, 18.265], [7.069, 6.675, 23.933], [3.83, 2.55, 19.42], [3.566, 5.3, 22.466], [5.317, 7.963, 23.565], [3.495, 0.206, 20.386], [3.896, 8.642, 16.337], [6.758, 2.504, 19.326], [7.047, 7.964, 20.165], [0.071, 0.05, 22.466], [0.144, 8.213, 20.297], [1.789, 5.712, 18.214], [0.065, 3.865, 23.99], [5.316, 9.43, 22.177], [1.989, 1.511, 19.839], [5.274, 1.236, 19.877], [5.424, 6.703, 19.732], [0.052, 9.511, 18.8], [7.238, 4.237, 18.329], [3.238, 4.038, 16.597], [0.068, 6.676, 23.933], [3.568, 1.425, 23.939], [1.818, 4.179, 22.175], [7.106, 9.292, 18.507], [3.421, 9.342, 18.06], [8.819, 9.434, 22.173], [1.819, 1.453, 21.985], [8.82, 6.705, 21.979], [8.817, 2.713, 23.559], [0.068, 9.117, 23.991], [8.63, 1.556, 19.843], [7.064, 3.864, 23.986], [5.314, 1.451, 21.979], [7.068, 1.424, 23.93], [8.806, 6.892, 19.884], [1.817, 6.967, 19.825], [5.317, 6.702, 21.981], [3.846, 1.227, 15.034], [5.315, 2.714, 23.56], [8.816, 4.182, 22.172], [8.823, 1.454, 21.977], [0.067, 5.299, 22.464], [1.82, 6.701, 21.981], [7.067, 0.048, 22.464], [0.085, 0.569, 20.269], [3.567, 3.866, 23.992], [5.306, 5.03, 18.443], [7.066, 5.299, 22.464], [3.567, 0.048, 22.47], [8.965, 8.334, 18.413], [5.215, 10.383, 18.426], [3.69, 7.96, 19.527], [3.485, 5.553, 20.3], [5.081, 6.407, 14.886], [1.82, 9.428, 22.173], [8.818, 7.966, 23.561], [7.095, 0.189, 20.322], [3.567, 6.674, 23.936], [0.068, 1.424, 23.936], [5.315, 4.18, 22.17], [1.546, 8.316, 18.147], [7.068, 9.115, 23.99], [8.904, 0.378, 18.273], [1.451, 3.212, 18.984], [7.128, 9.551, 16.607], [8.743, 5.676, 18.199], [5.069, 6.263, 12.256], [0.963, 4.078, 14.044], [9.112, 3.276, 19.082], [8.878, 4.986, 14.532], [8.653, 9.888, 13.215], [8.026, 1.051, 15.66], [1.485, 2.004, 15.417], [1.825, 0.317, 18.215], [5.947, 7.637, 17.957], [6.265, 9.461, 14.273], [5.051, 3.574, 14.863], [4.719, 0.138, 13.764], [5.862, 7.957, 15.862], [7.183, 3.566, 16.492], [10.295, 3.939, 16.478], [4.184, 9.075, 12.56], [2.608, 6.32, 15.447]]}, "structure_after_r2SCAN": {"cell_angstrom": [10.5, 10.5, 29.0], "elements": "O O O O O O O O O Si O O Si Si O Si Si Si O O O O O O O Si O O O O O Si O O O O O O O O O O Si Si Si O Si O O O Si O O O Si Si O O Si Si Si O Si O Si Si O O Si O Si Si O Hf O O Hf Hf Hf O O Hf Hf O O O O Hf O O O O Hf Hf Hf Hf Hf O O O O Hf Hf O O O Hf O Hf O O O Hf Hf O O Hf O O Hf O Hf O O O Hf Hf O O O O O O Hf O O O O O O O O O O Ba O O Ba O Ba Ba O O O Ba Sc Sc O O O Ba", "tags": "01101110110101000101001000100111001000011100110111111101000100000100111121112212122111121122111111222112222212221121222222121221111122122212111111111111111111111", "positions_angstrom": [[2.528, 2.356, 7.546], [2.888, 8.028, 10.616], [9.567, 0.31, 10.721], [9.384, 2.866, 5.273], [2.889, 5.236, 12.59], [0.419, 4.468, 11.63], [7.941, 7.259, 14.398], [5.701, 1.542, 7.931], [4.034, 2.314, 9.954], [1.633, 7.863, 9.664], [9.777, 0.232, 5.543], [0.743, 6.68, 10.28], [1.121, 2.605, 8.32], [9.414, 0.531, 12.371], [4.651, 5.591, 5.003], [5.046, 5.304, 8.158], [5.757, 1.38, 6.318], [9.845, 9.682, 9.59], [10.267, 6.33, 7.359], [8.277, 1.712, 12.492], [6.161, 8.542, 7.661], [0.676, 4.146, 8.163], [3.054, 0.222, 11.006], [8.3, 8.687, 5.991], [2.06, 7.514, 8.144], [2.782, 2.344, 5.927], [2.415, 2.669, 12.076], [6.246, 7.569, 5.218], [6.214, 5.723, 7.126], [9.04, 8.412, 10.132], [0.906, 9.299, 9.641], [10.175, 5.634, 10.848], [2.756, 3.814, 5.239], [6.211, 10.37, 5.844], [6.641, 2.133, 10.388], [10.495, 1.789, 7.478], [9.468, 9.701, 7.997], [2.093, 6.323, 5.834], [4.251, 1.66, 5.705], [5.082, 9.107, 9.985], [1.396, 2.033, 9.798], [6.936, 7.074, 9.805], [6.706, 8.83, 6.164], [8.045, 3.649, 5.86], [3.819, 9.275, 11.055], [6.791, 3.87, 12.548], [3.29, 5.213, 5.822], [7.104, 8.113, 12.044], [0.124, 0.93, 13.295], [4.683, 6.655, 8.987], [2.721, 1.795, 10.737], [5.589, 4.07, 9.018], [5.702, 1.482, 12.785], [8.976, 6.368, 11.694], [1.117, 7.121, 6.873], [6.833, 2.348, 12.019], [1.428, 1.684, 5.278], [7.371, 4.934, 5.031], [9.78, 4.975, 8.125], [1.751, 4.126, 12.592], [6.162, 5.963, 5.52], [6.855, 2.518, 5.883], [9.676, 9.382, 6.426], [8.59, 4.231, 7.299], [10.389, 1.69, 5.847], [5.722, 7.918, 9.081], [3.717, 4.89, 7.352], [0.492, 8.458, 6.181], [8.044, 7.482, 10.914], [9.26, 5.107, 9.619], [5.5, 2.456, 9.293], [7.645, 8.568, 13.534], [3.742, 8.581, 23.79], [3.469, 3.798, 18.316], [0.234, 5.102, 20.082], [7.308, 4.907, 20.086], [1.993, 2.18, 23.359], [1.994, 7.429, 23.357], [0.155, 3.965, 18.093], [7.245, 6.14, 23.726], [4.0, 2.022, 19.185], [3.742, 4.765, 22.259], [5.493, 7.428, 23.358], [3.672, -0.321, 20.168], [4.048, 8.301, 16.169], [6.948, 1.927, 19.005], [7.21, 7.414, 19.977], [0.246, -0.484, 22.259], [0.319, 7.685, 20.1], [1.893, 5.202, 18.031], [0.241, 3.331, 23.783], [5.492, 8.896, 21.97], [2.166, 0.994, 19.64], [5.454, 0.736, 19.663], [5.578, 6.185, 19.529], [0.233, 9.001, 18.603], [7.409, 3.748, 18.184], [3.332, 3.68, 16.416], [0.244, 6.141, 23.726], [3.744, 0.891, 23.732], [1.994, 3.644, 21.968], [7.252, 8.762, 18.332], [3.583, 8.883, 17.927], [8.995, 8.899, 21.966], [1.995, 0.918, 21.778], [8.996, 6.17, 21.772], [8.993, 2.178, 23.352], [0.244, 8.583, 23.784], [8.824, 1.029, 19.639], [7.24, 3.329, 23.779], [5.49, 0.916, 21.772], [7.244, 0.889, 23.723], [8.993, 6.381, 19.689], [1.976, 6.448, 19.628], [5.493, 6.167, 21.774], [4.051, 0.986, 15.089], [5.491, 2.179, 23.353], [8.992, 3.648, 21.964], [8.999, 0.92, 21.77], [0.242, 4.764, 22.257], [1.996, 6.166, 21.774], [7.243, -0.487, 22.257], [0.27, 0.024, 20.092], [3.743, 3.332, 23.785], [5.467, 4.508, 18.26], [7.242, 4.765, 22.257], [3.743, -0.486, 22.263], [9.131, 7.85, 18.249], [5.397, 9.88, 18.24], [3.857, 7.43, 19.347], [3.642, 5.024, 20.095], [5.184, 6.081, 14.743], [1.996, 8.893, 21.966], [8.994, 7.431, 23.354], [7.286, -0.331, 20.113], [3.743, 6.14, 23.729], [0.243, 0.89, 23.729], [5.491, 3.646, 21.963], [1.73, 7.802, 17.946], [7.244, 8.581, 23.783], [9.2, -0.064, 18.049], [1.623, 2.692, 18.791], [7.39, 9.085, 16.468], [8.931, 5.185, 17.994], [5.162, 6.062, 12.164], [1.111, 4.043, 14.054], [9.259, 2.818, 19.03], [8.966, 4.616, 14.399], [8.796, 9.671, 13.151], [8.289, 0.749, 15.644], [1.672, 1.757, 15.224], [1.993, -0.184, 18.026], [6.074, 7.158, 17.757], [6.4, 9.333, 14.227], [5.241, 3.331, 14.834], [4.838, -0.031, 13.731], [5.998, 7.627, 15.686], [7.371, 3.196, 16.308], [10.328, 3.255, 16.365], [4.212, 8.952, 12.549], [2.682, 6.065, 15.336]]}, "run_times": ["melt and quench of 2 cells with the learned potential PET-MAD, 64 runs (161 atoms): 2,143 to 4,355 s each on 4 vCPUs (AMD EPYC, Intel Xeon).", "r²SCAN relaxation, 127 runs (161 atoms): 105 to 1,159 s each on 16 vCPUs (AMD EPYC, Intel Xeon).", "HSE06 single point, 4 runs (161 atoms): 403 to 1,160 s each on 16 vCPUs (AMD EPYC, Intel Xeon)."]}